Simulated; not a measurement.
{"formula": "HoNiSb", "space_group": "F-43m", "property": "relaxed structure and ground state", "method": {"name": "PBE+D3", "program": "our DFT code", "in_general": "The crystal is relaxed with density functional theory in our DFT code, a plane-wave PAW code, using PBE+D3, with spin. That is PBE, a GGA functional, with the D3(BJ) correction for dispersion forces. DFT starts from a learned potential's guess (PET-MAD or PET-OMat) where that lies near the starting structure, and from the starting structure too where the guess goes far. A few collinear magnetic orders are tried wherever a moment survives, and the relaxation keeps the starting symmetry unless such an order lowers it. All this is at 0 K, for perfectly ordered crystals, without zero-point energy, spin–orbit coupling or a Hubbard U.", "caveats": ["Holding 4f in the core can leave false steps in formation energy against La and Lu, which keep it in the valence. We haven't measured them in PBE+D3. A frozen 4f shell overstates the lanthanides' contraction. In our r²SCAN tests against measured cells, insulators' volumes were typically 2% too large with Pr or Nd and 1 to 2% too small with Dy to Tm, against 0.5% too large with Y, La or Lu.", "Our PAW files hold the 4f electrons of Ho in the core, as those of a trivalent ion, so its 4f moments and levels are left out unless a method treats that shell by name."]}, "notes": ["Ho is calculated as trivalent, with its 4f electrons held in the core, so their moment and levels are left out. Its PAW file is pslibrary's, regenerated by Quantum ESPRESSO 7.5's atomic code with an added f projector that was set by agreement with VASP.", "Holding 4f in the core can leave false steps in formation energy against La and Lu, which keep it in the valence. We haven't measured them in PBE+D3. A frozen 4f shell overstates the lanthanides' contraction. In our r²SCAN tests against measured cells, insulators' volumes were typically 2% too large with Pr or Nd and 1 to 2% too small with Dy to Tm, against 0.5% too large with Y, La or Lu."], "structure": {"cell": {"a": 6.254}, "sites": [["Ho", "4a", 0, 0, 0], ["Ni", "4c", 0.25, 0.25, 0.25], ["Sb", "4b", 0.5, 0.5, 0.5]], "relaxed_in": "PBE+D3", "starting_structure": "a measured one from the Crystallography Open Database", "before_relaxation": {"space_group": "F-43m", "cell": {"a": 6.29}, "sites": [["Ho", "4a", 0, 0, 0], ["Ni", "4c", 0.25, 0.25, 0.25], ["Sb", "4b", 0.5, 0.5, 0.5]]}}, "values": {"volume_Å3_per_atom": 20.38, "density_g_per_cm3": 9.38, "formation_energy_eV_per_atom": -0.941, "band_gap_eV": 0.31, "least_direct_gap_eV": 1.24, "magnetic_order_without_4f_moments": "none"}, "measured": ["Measured at an unlisted temperature: a = 6.290 Å (Proc. Rare Earth Res. Conf., 11th 2, 642, 1974; COD 1537832). The relaxed volume is 1.7% smaller."], "notes_on_the_results": {"notes": ["Relaxed HoNiSb: space group F-43m, 3 atoms in the primitive cell, 20.38 Å³ per atom, 9.38 g/cm³", "Neighbours: Ho has 4 Ni at 2.71 Å and 6 Sb at 3.13 Å. Ni has 4 Sb at 2.71 Å and 4 Ho at 2.71 Å. Sb has 4 Ni at 2.71 Å and 6 Ho at 3.13 Å.", "Formation energy: −0.941 eV per atom, from hcp Ho (space group P6_3/mmc), ferromagnetic fcc Ni (space group Fm-3m) and rhombohedral Sb (space group R-3m).", "Magnetism: no moments survive from a start with parallel spins. Ho's 4f moment is left out, since its 4f electrons are held in the core.", "Band gap (PBE+D3): 0.31 eV, indirect, from Γ to X. The least direct gap is 1.24 eV, at a point near k = (0.17, 0.06, 0). Here k is in the reciprocal axes of the conventional cell."]}, "run_times": {"this_calculation": ["The learned potential PET-OMat, first guess at the structure, which DFT may not use (3 atoms): 7 s on 4 vCPUs (Intel Xeon).", "Our DFT code, PBE+D3 single point, 5 runs (3 atoms): from 2 s (6×6×6 k-mesh, light settings) to 4 s (5×5×5 k-mesh, spin-polarised) on 4 vCPUs (Intel Xeon), summing to 15 s.", "Our DFT code, PBE+D3 relaxation (3 atoms, 7×7×7 k-mesh, 5 steps): 9 s on 4 vCPUs (Intel Xeon).", "Our DFT code, PBE+D3 single point with band energies, 3 runs (3 atoms, 7×7×7 k-mesh): from 3 s (bands at 11 k-points) to 6 s (bands at 73 k-points) on 4 vCPUs (Intel Xeon), summing to 12 s.", "s-dftd3, D3 dispersion energies at several volumes (3 atoms): 1 s on 4 vCPUs (AMD EPYC).", "Together these used 2.9 vCPU-minutes."]}}